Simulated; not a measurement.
{"series": "P in place of S at the dislocations of ZnS", "what_changes": "the dislocation", "about": "These values are gathered from the members' own records, and the series may have further members that aren't given here. A pair of members is compared in the methods that have both. The methods disagree on it if two put it in opposite orders, each by more than any stated margin, and it's otherwise too close to tell if one is within that margin. Signs are counted likewise. A percentage is null where the mean size is within the margin. Agreement between methods doesn't show that they're right.", "quantities": [{"quantity": "the binding energy at the best place found, with the Fermi level at mid-gap unless a note says otherwise, in eV (positive for attraction)", "methods_and_checks": ["Plane-wave PAW DFT, on periodic arrays of dislocations 1 to 4 nm apart. r²SCAN relaxed the structures, and the other methods are single points. This kind of calculation missed its small check against measurements. In Si, r²SCAN binds neutral O 44% and neutral B 90% more strongly than measured, and neutral Au 53% more weakly, though measurements average over sites. A weaker check of sites, mostly against images of nitride alloys, passed with 9 of 10: in eight cases in GaN, AlN and diamond (four from one experiment) r²SCAN puts the solute on the observed side of the core, as its size alone would, and in GaN it picks the dislocation that gathers more Al, but not the one that gathers more Mg. Binding energies in other hosts, and the charge levels, are unchecked."], "members": [{"member": "30° Shockley partial (S core)", "note": "Its charge is +1 at the core and −1 in the perfect crystal. Its record lists doubts."}, {"member": "30° Shockley partial (Zn core)", "note": "Its charge is −1 at the core and −1 in the perfect crystal. Its record lists doubts."}, {"member": "perfect screw dislocation (shuffle set)", "note": "Its charge is −1 at the core and −1 in the perfect crystal.", "r²SCAN": 0.15, "HSE06": 0.13, "dielectric-dependent r²SCAN hybrid": 0.15}]}]}